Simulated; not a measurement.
{"step": "CO2* → CO* + O*", "covered_by": "CO*, 10 in the cell, or 9.0 a nm²", "face": "Mo(321)", "about": "Part of a network of reactions for the thermal atomic layer deposition of Mo on itself. The slab was cut from the crystal at rev-vdW-DF2's lattice (a = 3.149 Å), and is 8.2 Å thick, with its lowest 45% of atoms held. It has narrow (110) terraces, between close-packed steps. In rev-vdW-DF2's tests of this slab with Cl, CO and an adatom, a finer k-mesh than the energies' moved an energy of adsorption by up to 0.02 eV (0.9%), a wider cell (where the site was the same) by 0.010 eV (0.5%), and more held layers by 0.007 eV (0.4%), where the percentages are of those energies' mean size.", "method": "Plane-wave PAW DFT in our DFT code. rev-vdW-DF2 made the structures and vibrations, from starts that learned potentials proposed, and r²SCAN+rVV10, optB88-vdW and RPBE are single points on those structures. optB88-vdW is close kin to rev-vdW-DF2, so their agreement shows little. RPBE has no dispersion, so it binds large fragments too weakly, to the slab and to each other. A star marks what is adsorbed. Energies are electronic, with no zero-point energy unless they say so. PET-MAD ran with D3 dispersion. The slab is Mo66, with its lowest 30 atoms held, in a cell of 1.11 nm² by 25 Å, with a dipole correction. Its k-mesh is 2×2 shifted for structures and 3×3 for energies, which are extrapolated from a Gaussian smearing of 0.2 eV. Each energy had a search for lower electronic states. rev-vdW-DF2's also tested for a magnet, and the other methods have spin only where it found one. In a bond or a structure the slab's atoms are marked (s) and the layer's (l), and z is from the slab's highest atom under the layer alone. Atoms count as bonded within 1.22 times the sum of their covalent radii plus 0.1 Å, and hollows of different stacking aren't told apart. Wavenumbers are with the slab held still, so by the reduced mass the stretch of a bond to one of its atoms is too low, by up to about half where that atom is much the lighter. The layer is held still too, so the stretch of a heavy atom's bond to one of its light atoms can be several times too low. The layer's copies are spectators, and whatever the equation names is added to them. Every structure has that same count, which stay whole on the slab but are arranged anew, and its energy is taken against the layer alone, as its own search arranged it, which needn't be the lowest way. What is added can squeeze the spectators into the rest of a small cell, which can cost more than on a wide face at this coverage. Only a metal atom that is added, bare or in a complex, may bond to spectators, and not if one of its ligands is their like. Any other bond to one counts as another species, and so as another step. Whether such a layer would form, or last at a process's temperature, isn't tested here. Each reactant and product is at its lowest found, in a cell of its own with the whole layer.", "the_layer_alone_in_rev-vdW-DF2": {"copies_by_their_bonds": {"C to 4 Mo; O to 1 Mo": 3, "C to 3 Mo; O to 2 Mo": 2, "C to 1 Mo": 2, "C to 2 Mo; O to 1 Mo": 1, "C to 3 Mo": 1, "C to 3 Mo; O to 1 Mo": 1}}, "search": "The learned potential PET-MAD began 18 scans and 40 guesses with the bonds half made, tried tops in 80 further arrangements of the spectators, and refined the lowest. Another search began from a low pose of CO2* that DFT had relaxed, and DFT also tried pulling that apart. DFT tried only the lowest few paths, and a lower one may exist. Moves between sites, of the spectators too, are taken to be faster than the step.", "known_errors": ["Against 15 barriers of small molecules on Ru, Rh, Ir and NiAl, derived from measurements (three are those of functionals that match molecular beams, one of them RPBE), the mean absolute error was 0.41 eV (46% of the mean size) in rev-vdW-DF2, 0.50 (55%) in r²SCAN+rVV10, 0.35 (39%) in optB88-vdW and 0.16 (18%) in RPBE. On average rev-vdW-DF2 put the 7 from the gas 0.56 eV (77%) too low, the 5 splittings on the surface 0.29 eV (31%) too low and the 3 recombinations 0.28 eV (22%) too high. In rev-vdW-DF2, 29 differences between them of over 0.2 eV (0.87 on average) were 58% off, and 86% had the right sign. So rev-vdW-DF2 missed our pass mark (0.2 eV and 25%, with differences under 50% off and 85% right in sign). RPBE met it. Trends between faces are barely tested. No measured case had a halogen, a precursor or a large ligand, or was on Mo or a silicide.", "That check is of clean faces. Among spectators only two values were checked, water's binding among O on Ru and CO's barrier to burning among O on Rh (with 0.44 of a layer, against the measured 0.5), and the mean absolute error was 0.18 eV (20% of the mean size) in rev-vdW-DF2, 0.33 (37%) in r²SCAN+rVV10, 0.18 (21%) in optB88-vdW and 0.27 (30%) in RPBE. These are too few for a pass.", "A lower arrangement may exist. A fragment that is no step's reactant has seldom had such a start.", "Of 161 random states and tops on covered faces, a search twice as long from another seed found one lower by over 0.1 eV for 29 (18%), by 1.12 eV at most, and only a higher one for 25. It found one for 1 of the 2 that had none.", "In 14 random cases with no spin in the narrower cells, VASP's r²SCAN+rVV10 gave the saddles' heights over their two ends within 0.008 eV of this program's on average (1.0% of their mean size), and 0.04 eV at worst."], "outcome": "The top is a saddle that was converged on DFT's forces, with a negative curvature along its mode. DFT relaxations from its two sides gave the structures before and after it. Those could stop at 0.05 eV/Å, so either may be a shelf and no true minimum.", "top_above_the_reactants_eV": {"covered": {"rev-vdW-DF2": 0.69, "r²SCAN+rVV10": 0.66, "optB88-vdW": 0.61, "RPBE": 0.46, "range": "0.23 eV, 38% of their mean size (0.08 eV without RPBE)"}, "clean": {"rev-vdW-DF2": 0.42, "r²SCAN+rVV10": 0.46, "optB88-vdW": 0.41, "RPBE": 0.45}}, "top_above_the_free_molecule_eV": {"covered": {"r²SCAN+rVV10": -0.5, "optB88-vdW": -0.53, "signs": "differ, but only by RPBE's"}, "clean": {"rev-vdW-DF2": -1.66, "r²SCAN+rVV10": -1.88, "optB88-vdW": -1.64, "RPBE": -0.63}}, "top_above_the_products_eV": {"covered": {"rev-vdW-DF2": 1.49, "r²SCAN+rVV10": 1.4, "optB88-vdW": 1.23, "RPBE": 0.55, "range": "0.94 eV, 81% of their mean size (0.26 eV without RPBE)"}, "clean": {"rev-vdW-DF2": 1.62, "r²SCAN+rVV10": 1.73, "optB88-vdW": 1.6, "RPBE": 1.69}}, "reaction_energy_eV": {"covered": {"rev-vdW-DF2": -0.8, "r²SCAN+rVV10": -0.73, "optB88-vdW": -0.61, "RPBE": -0.09, "range": "0.71 eV, 127% of their mean size (0.19 eV without RPBE)", "signs": "agree"}, "clean": {"rev-vdW-DF2": -1.21, "r²SCAN+rVV10": -1.28, "optB88-vdW": -1.2, "RPBE": -1.24}}, "rise_of_the_top_from_the_clean_face_eV": {"r²SCAN+rVV10": 1.39, "optB88-vdW": 1.12, "RPBE": 1.07, "signs": "agree"}, "rates": {"about": "By transition-state theory, at kT/h over the highest in free energy of the top and the two sides, with no tunnelling, diffusion or count of equivalent paths. Where two fragments meet, a constant is per site, and is to be multiplied by both coverages. The adsorbate's atoms vibrate harmonically on a rigid slab, with imaginary modes and those under 50 cm⁻¹ raised to that, which understates the entropy of what is loosely bound. They leave out the layer's own vibrations and the entropy of its arrangements.", "°C": [200, 300, 400], "forward": {"rev-vdW-DF2_zero_point_change_to_the_top_eV": -0.05, "rev-vdW-DF2_prefactor_over_the_top_at_300_°C_per_s": "3.6e+13", "log10_rate_constant_per_s": {"rev-vdW-DF2": [6.6, 7.9, 8.8], "r²SCAN+rVV10": [7.0, 8.2, 9.1], "optB88-vdW": [7.5, 8.7, 9.5], "RPBE": [9.2, 10.0, 10.6], "range": [2.6, 2.1, 1.8], "range_without_RPBE": [0.9, 0.8, 0.7]}}, "backward": {"rev-vdW-DF2_zero_point_change_to_the_top_eV": 0.01, "rev-vdW-DF2_prefactor_over_the_top_at_300_°C_per_s": "3.9e+13", "log10_rate_constant_per_s": {"rev-vdW-DF2": [-2.5, 0.4, 2.4], "r²SCAN+rVV10": [-1.4, 1.2, 3.1], "optB88-vdW": [0.4, 2.7, 4.4], "RPBE": [7.6, 8.7, 9.5], "range": [10.1, 8.3, 7.1], "range_without_RPBE": [2.9, 2.3, 2.0]}}, "from_the_gas": {"about": "Of an ideal gas that is trapped at every collision, and then either leaves or takes this step, on 15 sites a nm². It assumes a free way to where the path begins, which may be a ready hole in the layer, so the real chance may be orders of magnitude lower.", "collisions_per_site_and_s_at_10_Pa": [12000.0, 11000.0, 10000.0], "log10_chance_per_collision_if_the_way_in_is_free": {"rev-vdW-DF2": [0.0, -0.1, -0.2], "r²SCAN+rVV10": [0.0, 0.0, -0.1], "optB88-vdW": [0.0, 0.0, 0.0], "RPBE": [-7.7, -6.8, -6.2], "range": [7.7, 6.8, 6.2], "range_without_RPBE": [0.0, 0.1, 0.2]}}}, "in_rev-vdW-DF2": {"apart": {"CO2*": "O to 1 Mo; C to 3 Mo; O to 2 Mo", "CO*": "C to 5 Mo; O to 3 Mo", "O*": "O to 3 Mo"}, "along_the_path": {"before": {"eV_against_the_top_on_the_structures_mesh": -0.19, "parting_C2–O3_Å": 1.31, "bonded": "O to 1 Mo; C to 3 Mo; O to 2 Mo"}, "top": {"eV_against_the_top_on_the_structures_mesh": 0.0, "parting_C2–O3_Å": 1.65, "bonded": "C to 1 Mo; O to 2 Mo"}, "after": {"eV_against_the_top_on_the_structures_mesh": -0.73, "parting_C2–O3_Å": 2.82, "bonded": "C to 1 Mo; O to 2 Mo"}}, "at_the_top": {"bonds_to_the_slab_Å": {"C2–Mo(s)": [2.15], "O3–Mo(s)": [2.04, 2.06]}, "own_bonds_Å": {"O1–C2": 1.18, "C2–O3": 1.65}, "bader_charge_e": -1.05, "bader_charges_e": {"O1": -1.08, "C2": 0.94, "O3": -0.91}, "work_function_eV": {"the_layer_alone": 5.98, "with_it": 6.3}, "wavenumbers_cm-1": "353i 93 160 234 331 399 450 659 1814", "to_the_nearest_spectators_Å": ["O3–O(l) 2.81", "O3–O(l) 2.83", "O1–O(l) 3.01"], "structure_Å": "O1 0.00 0.00 2.14; C2 0.44 0.37 1.11; O3 1.76 1.37 1.24; Mo(s) 0.23 0.19 -1.02; Mo(s) 1.20 2.68 -0.22; Mo(s) 3.27 0.82 -0.05; O(l) 2.28 4.12 1.11; O(l) 4.47 2.16 1.12; O(l) -2.25 -1.94 2.63"}}, "doubts": ["The barrier to getting through the layer from the gas has no estimate here, and may be what limits this step."], "notes_on_the_results": {"doubts": ["CO*, with the layer, moves an atom of the slab by about 1.19 Å, so it doesn't simply lie on the face as that was cut."]}, "run_times": ["a search for a fragment's layers with the learned potential PET-MAD (110 atoms): 4,876 s on 16 vCPUs (AMD EPYC).", "anneals by molecular dynamics, and relaxations with a learned potential, and not DFT (86 atoms): 76 s on one shared H100.", "relaxations with a learned potential, and not DFT (86 atoms): 1 s on one shared H100.", "rev-vdW-DF2 relaxation of a slab in our DFT code, 5 runs (86 atoms): 159 to 327 s each on 16 vCPUs (AMD EPYC).", "rev-vdW-DF2 single point on a slab in our DFT code, with a search for lower electronic states, 3 runs (86 to 89 atoms): 34 to 448 s each on 16 vCPUs (AMD EPYC).", "a search for a fragment's poses with the learned potential PET-MAD (69 atoms): 437 s on 16 vCPUs (Intel Xeon).", "a search for a step's saddles with the learned potential PET-MAD, 3 runs (69 to 89 atoms): 279 to 1,408 s each on 16 vCPUs (AMD EPYC, Intel Xeon).", "a search for a fragment's poses among spectators with the learned potential PET-MAD (89 atoms): 408 s on 16 vCPUs (AMD EPYC).", "rev-vdW-DF2 search for a saddle and its ends in our DFT code, with the learned potential PET-MAD choosing the steps, 3 runs (89 atoms): 674 to 2,447 s each on 16 vCPUs (AMD EPYC, Intel Xeon).", "r²SCAN+rVV10 single point on a slab in our DFT code, with a search for lower electronic states, 2 runs (86 to 89 atoms): 206 to 418 s each on 16 vCPUs (AMD EPYC, Intel Xeon).", "optB88-vdW single point on a slab in our DFT code, with a search for lower electronic states, 2 runs (86 to 89 atoms): 91 to 128 s each on 16 vCPUs (AMD EPYC, Intel Xeon).", "RPBE single point on a slab in our DFT code, with a search for lower electronic states, 2 runs (86 to 89 atoms): 72 to 211 s each on 16 vCPUs (AMD EPYC, Intel Xeon).", "rev-vdW-DF2 force constants of an adsorbate by finite differences in our DFT code (89 atoms): 923 s on 16 vCPUs (Intel Xeon)."]}